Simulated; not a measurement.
{"fragment": "(CH3)3CNH2", "formula": "C4H11N", "covered_by": "cymene*, 1 in the cell, or 0.6 a nm²", "abbreviations": {"cymene": "p-cymene, C10H14"}, "face": "Ru(0001)", "about": "Part of a network of reactions for the thermal atomic layer deposition of Ru on itself. The slab was cut from the crystal at rev-vdW-DF2's lattice (a = 2.711, c = 4.276 Å), and is 6.4 Å thick, with its lowest 50% of atoms held. In rev-vdW-DF2's tests of this slab with Cl, CO and an adatom, a finer k-mesh than the energies' moved an energy of adsorption by up to 0.01 eV (0.5%), a wider cell (where the site was the same) by 0.01 eV (0.6%), and more held layers by 0.07 eV (3.3%), where the percentages are of those energies' mean size.", "method": "Plane-wave PAW DFT in our DFT code. rev-vdW-DF2 made the structures and vibrations, from starts that learned potentials proposed, and r²SCAN+rVV10, optB88-vdW and RPBE are single points on those structures. optB88-vdW is close kin to rev-vdW-DF2, so their agreement shows little. RPBE has no dispersion, so it binds large fragments too weakly, to the slab and to each other. A star marks what is adsorbed. Energies are electronic, with no zero-point energy unless they say so. PET-MAD ran with D3 dispersion. The slab is Ru100, with its lowest 50 atoms held, in a cell of 1.59 nm² by 25 Å, with a dipole correction. Its k-mesh is 2×2 shifted for structures and 3×3 shifted for energies, which are extrapolated from a Gaussian smearing of 0.2 eV. Each energy had a search for lower electronic states. rev-vdW-DF2's also tested for a magnet, and the other methods have spin only where it found one. In a bond or a structure the slab's atoms are marked (s) and the layer's (l), and z is from the slab's highest atom under the layer alone. Atoms count as bonded within 1.22 times the sum of their covalent radii plus 0.1 Å, and hollows of different stacking aren't told apart. Wavenumbers are with the slab held still, so by the reduced mass the stretch of a bond to one of its atoms is too low, by up to about half where that atom is much the lighter. The layer is held still too, so the stretch of a heavy atom's bond to one of its light atoms can be several times too low. The layer's copies are spectators, and whatever the equation names is added to them. Every structure has that same count, which stay whole on the slab but are arranged anew, and its energy is taken against the layer alone, as its own search arranged it, which needn't be the lowest way. What is added can squeeze the spectators into the rest of a small cell, which can cost more than on a wide face at this coverage. Only a metal atom that is added, bare or in a complex, may bond to spectators, and not if one of its ligands is their like. Any other bond to one counts as another species, and so as another step. Whether such a layer would form, or last at a process's temperature, isn't tested here.", "the_layer_alone_in_rev-vdW-DF2": {"copies_by_their_bonds": {"C to 1 Ru (×5); H to 1 Ru": 1}}, "known_errors": ["Against 9 binding energies of H, O and small molecules on Ru, Rh and Ir, derived from measurements, the mean absolute error was 0.33 eV (29% of the mean size) in rev-vdW-DF2, 0.49 (43%) in r²SCAN+rVV10, 0.33 (29%) in optB88-vdW and 0.29 (25%) in RPBE. In rev-vdW-DF2, all of them were too strong. RPBE's error is mostly that of NH₃ and two alkanes, which it binds too weakly or not at all. In rev-vdW-DF2, 7 differences between them of over 0.2 eV (0.61 on average) were 25% off, and 100% had the right sign. So rev-vdW-DF2 missed our pass mark (0.2 eV and 25%, with differences under 50% off and 85% right in sign). Trends between faces are barely tested. No measured case had a halogen, a precursor or a large ligand, or was on Mo or a compound.", "That check is of clean faces. Among spectators only two values were checked, water's binding among O on Ru and CO's barrier to burning among O on Rh (with 0.44 of a layer, against the measured 0.5), and the mean absolute error was 0.18 eV (20% of the mean size) in rev-vdW-DF2, 0.33 (37%) in r²SCAN+rVV10, 0.18 (21%) in optB88-vdW and 0.27 (30%) in RPBE. These are too few for a pass.", "A lower arrangement may exist. A fragment that is no step's reactant has seldom had such a start.", "Of 161 random states and tops on covered faces, a search twice as long from another seed found one lower by over 0.1 eV for 29 (18%), by 1.12 eV at most, and only a higher one for 25. It found one for 1 of the 2 that had none.", "In 14 random cases with no spin in the narrower cells, VASP's r²SCAN+rVV10 gave the saddles' heights over their two ends within 0.008 eV of this program's on average (1.0% of their mean size), and 0.04 eV at worst."], "search": "The learned potential PET-MAD relaxed 73 starts, and then 32 changes to the lowest. Another learned potential relaxed the lowest again. DFT relaxed 4 of the proposed structures.", "reaction": "(CH3)3CNH2(g) → (CH3)3CNH2*", "its_energy_eV": {"covered": {"rev-vdW-DF2": -1.27, "r²SCAN+rVV10": -1.45, "optB88-vdW": -1.37, "RPBE": -0.09, "range": "1.36 eV, 130% of their mean size (0.18 eV without RPBE)", "signs": "agree"}, "clean": {"rev-vdW-DF2": -1.44, "r²SCAN+rVV10": -1.65, "optB88-vdW": -1.48, "RPBE": -0.3}}, "rise_from_the_clean_face_eV": {"rev-vdW-DF2": 0.16, "r²SCAN+rVV10": 0.2, "optB88-vdW": 0.11, "RPBE": 0.22, "range": "0.11 eV, 64% of their mean size (0.09 eV without RPBE)", "signs": "agree"}, "in_rev-vdW-DF2": {"bonded": "N to 1 Ru", "bonded_on_the_clean_face": "N to 1 Ru", "bonds_to_the_slab_Å": {"N14–Ru(s)": [2.24]}, "own_bonds_Å": {"C1–C5": 1.52, "C5–C6": 1.52, "C5–C10": 1.54, "C5–N14": 1.51}, "bader_charge_e": 0.08, "bader_charges_e": {"C1": 0.01, "C5": 0.32, "C6": 0.01, "C10": 0.02, "N14": -0.96}, "work_function_eV": {"the_layer_alone": 4.25, "with_it": 3.7}, "wavenumbers_cm-1": "49 50 56 103 125 189 235 279 287 325 357 398 430 517 575 732 857 904 917 922 979 991 1059 1099 1167 1229 1297 1339 1343 1371 1392 1404 1412 1430 1444 1452 1547 2830 2839 2929 2958 2960 2996 3003 3004 3013 3255 3325", "to_the_nearest_spectators_Å": ["H15–H(l) 2.42"], "structure_Å": "C1 0.00 0.00 3.24; H2 -0.58 -0.39 4.10; H3 0.97 -0.52 3.21; H4 -0.56 -0.27 2.32; C5 0.16 1.51 3.36; C6 -1.19 2.21 3.29; H7 -1.82 1.91 4.13; H8 -1.73 1.93 2.36; H9 -1.08 3.31 3.29; C10 0.86 1.86 4.69; H11 1.00 2.95 4.78; H12 0.26 1.52 5.54; H13 1.85 1.38 4.75; N14 1.04 2.01 2.25; H15 1.17 3.02 2.37; H16 1.97 1.59 2.35; Ru(s) 0.85 1.94 0.02; H(l) 2.61 4.86 3.02"}, "notes": ["Some of the clean face's values are from a cell of another width."], "run_times": ["a search for a fragment's layers with the learned potential PET-MAD (244 atoms): 3,726 s on 16 vCPUs (AMD EPYC).", "anneals by molecular dynamics, and relaxations with a learned potential, and not DFT (124 atoms): 136 s on one shared H100.", "relaxations with a learned potential, and not DFT, 2 runs (124 to 140 atoms): 2 to 3 s each on one shared H100.", "rev-vdW-DF2 relaxation of a slab in our DFT code, 9 runs (124 to 140 atoms): 252 to 945 s each on 16 vCPUs (AMD EPYC).", "a run of our DFT code that needed more memory (124 atoms): 637 s on 16 vCPUs (AMD EPYC).", "rev-vdW-DF2 single point on a slab in our DFT code, with a search for lower electronic states (124 atoms): 344 s on 32 vCPUs (AMD EPYC).", "a search for a fragment's poses with the learned potential PET-MAD (116 atoms): 797 s on 16 vCPUs (AMD EPYC).", "a search for a fragment's poses among spectators with the learned potential PET-MAD (140 atoms): 592 s on 16 vCPUs (Intel Xeon).", "r²SCAN+rVV10 single point on a slab in our DFT code, with a search for lower electronic states, 2 runs (124 to 140 atoms): 303 to 345 s each on 16 vCPUs (AMD EPYC).", "optB88-vdW single point on a slab in our DFT code, with a search for lower electronic states, 2 runs (124 to 140 atoms): 95 to 103 s each on 16 vCPUs (AMD EPYC).", "RPBE single point on a slab in our DFT code, with a search for lower electronic states, 2 runs (124 to 140 atoms): 77 to 91 s each on 16 vCPUs (AMD EPYC).", "rev-vdW-DF2 single point on a slab in our DFT code, with a search for lower electronic states, 2 runs (124 to 140 atoms): 85 to 1,747 s each on 16 vCPUs (AMD EPYC, Intel Xeon).", "rev-vdW-DF2 force constants of an adsorbate by finite differences in our DFT code, 3 runs (140 atoms): 1,024 to 2,521 s each on 16 vCPUs (AMD EPYC, Intel Xeon)."]}